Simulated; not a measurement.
{"formula": "AgAu5Zn3", "space_group": "P6_3/mcm", "property": "Bader charges", "method": {"name": "r²SCAN, with Bader's analysis of the density", "program": "our DFT code", "known_error": "In our tests on over 100 crystals, our DFT code's and VASP's mean charges of an element differed by 0.01 e in the median, and by about 0.3 e at most, in perchlorates, where our DFT code's match a calculation with all the electrons."}, "notes": ["Sites are numbered by element in the order of the structure's list, and are given only where an element's atoms differ by 0.05 e or more.", "A Bader charge is not an oxidation state: in a salt it's usually smaller, and in an alloy it also counts how the atoms share the space.", "Our own script averages the atoms' charges, and gives any maximum of the density on a bond between two like atoms of a non-metal or metalloid to those atoms.", "Electrons between the atoms, as in an electride, count as an atom's unless the density has a maximum there.", "The values leave out spin–orbit coupling."], "values": {"mean_charges_e": {"Ag": 0.1, "Au": -0.41, "Zn": 0.64}, "charges_of_unlike_sites_e": {"Au1": -0.25, "Au2": -0.51}, "mean_basin_volumes_Å3": {"Ag": 16.1, "Au": 19.4, "Zn": 11.5}}, "structure": {"cell": {"a": 7.786, "c": 5.617}, "sites": [["Ag", "2b", 0, 0, 0], ["Au", "4d", "1/3", "2/3", 0], ["Au", "6g", 0.3278, 0, 0.25], ["Zn", "6g", 0.663, 0, 0.25]], "relaxed_in": "r²SCAN", "starting_structure": "a calculated one from the Alexandria database"}, "ground_state": {"method": "r²SCAN", "program": "our DFT code", "energy_above_hull_meV_per_atom": 18, "magnetic_order": "none"}, "run_times": {"this_property": ["Our DFT code, r²SCAN single point with Bader charges (18 atoms, 441 k-points): 29 s on 16 vCPUs (Intel Xeon)."]}}